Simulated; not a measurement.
{"formula": "Rb3HIBr", "space_group": "C2/m", "property": "refractive index and optical absorption", "method": {"name": "r²SCAN+rVV10 by independent particles, moved to HSE06's gap, without excitons, local fields, phonons or spin–orbit coupling", "program": "dft", "known_error": "In our tests on 54 crystals with direct gaps over 1.2 eV, it missed the refractive index measured below the gap by 3% on average, while Abbe numbers were about a quarter too high, and absorption near the edge was often only half the measured."}, "notes": ["If p, d or f levels of I form a band edge, spin–orbit coupling mixes them, which can brighten a weak or forbidden transition, though not one that parity forbids, and can shrink the spread between polarisations.", "The onsets share the error of HSE06's gap. In our tests on 150 semiconductors to which it gave 1 to 4 eV, HSE06 missed the measured gap by 0.3 eV on average, and was up to about 1 eV too narrow in ionic ones.", "Coordinates of k are in the reciprocal axes of the conventional cell.", "The remaining notes are on the crystal's structure and ground state.", "The gap in r²SCAN+rVV10 is typically 20 to 30% too narrow, by our tests."], "values": {"refractive_index_at_long_wavelengths": 1.63, "electronic_permittivity": 2.66, "refractive_index_at_589_nm": 1.66, "birefringence_at_long_wavelengths": 0.002, "birefringence_at_589_nm": 0.006, "abbe_number": 26, "onset_of_direct_absorption_at_1_per_μm_eV": 3.97, "onset_above_band_gap_eV": 0.45, "onset_of_direct_absorption_at_10_per_μm_eV": 4.9, "direct_absorption_at_589_nm_per_μm": 0, "efficiency_of_an_ideal_solar_cell_0.5_μm_thick_by_direct_absorption_percent": 0.0}, "structure": {"cell": {"a": 18.903, "b": 5.531, "c": 9.243, "beta": 104.15}, "sites": [["Rb", "4i", 0.0013, 0, 0.2683], ["Rb", "4i", 0.3427, 0, 0.6587], ["Rb", "4i", 0.3499, 0, 0.1906], ["H", "4i", 0.4965, 0, 0.7279], ["I", "4i", 0.1518, 0, 0.075], ["Br", "4i", 0.1537, 0, 0.5758]], "relaxed_in": "r²SCAN+rVV10", "starting_structure": "a calculated one from the Alexandria database"}, "ground_state": {"method": "r²SCAN+rVV10", "program": "dft", "energy_above_hull_meV_per_atom": 51, "magnetic_order": "none"}, "notes_on_the_results": {"notes": ["Every transition is moved up by 0.75 eV, which makes the least direct gap 3.95 eV, as in HSE06. The band gap in HSE06 is 3.51 eV, and without phonons nothing is absorbed between the two.", "The transition across r²SCAN+rVV10's least direct gap, at the zone-boundary point k = (0.5, 0.5, 0), is weak: its Kane energy 2|p|²/m is 0.59 eV, as a mean over polarisations. The first transition at that point whose mean Kane energy is 1 eV or more lies 3.04 eV higher.", "Some polarisation reaches 1 per μm at 3.95 eV, and at 4.61 eV all of them do, a spread of 0.66 eV. The first polarisation lies along c and the last along b, 90° apart.", "Up to 11 eV, the mean ε₂, smoothed by 0.1 eV, has peaks of 1.0 at 5.2 eV, 1.2 at 6.1 eV and 4.0 at 7.6 eV."]}, "run_times": {"this_property": ["HSE06 single point with band energies (12 atoms, 25 k-points, bands at 4 k-points): 24 s on 16 vCPUs (Intel Xeon).", "r²SCAN+rVV10 single point with independent-particle optics (12 atoms, 36 k-points, 131 bands, k·p interpolation between the k-points): 84 s on 4 vCPUs (Intel Xeon).", "r²SCAN+rVV10 single point with independent-particle optics (12 atoms, 36 k-points, 1 k-point for the optics, 31 empty bands): 50 s on 4 vCPUs (Intel Xeon).", "Together these used 15 vCPU-minutes."]}}